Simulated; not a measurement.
{"material": "amorphous Mg₀.₇Si₀.₃O₁.₃ on Si", "family": "amorphous insulators on silicon, germanium and other cubic channels", "design": {"channel": "Si", "host": "Mg", "guest": "Si", "share": 0.3, "nitrogen": 0}, "what": "one cell of amorphous Mg₀.₇Si₀.₃O₁.₃", "formula": "Mg38O70Si16", "method": "Quenched from the melt with the learned potential PET-MAD, which also gave the vibrations, and relaxed with its cell in r²SCAN (our DFT code). The gap with vibrations is from one snapshot, so its difference from the gap at rest is noisy. A gap is at Γ. It passes over one filled level for every 20 anions, and up to as many empty ones that are spread over fewer than ten atoms. The optical permittivity is from r²SCAN in VASP.", "check_against_measurements": {"summary": "This method failed its check, against internal photoemission from one group on 12 channels and photoemission from seven groups on silicon. Between channels, a change in the insulator's conduction edge over the channel's valence edge was 0.68 eV off (root mean square), where 0.5 was allowed and predicting no change gives 0.70. A change of insulator was 0.69 eV off for electrons, against 0.64, and 0.87 for holes, against 0.92. Without silica, both were about twice as far off as predicting no change. Against internal photoemission, the conduction edges of insulators other than silica lay 0.5 eV too low on silicon, on average, and 0.5 eV too high on germanium. Barriers for holes were 0.7 eV too high on average, and Al₂O₃'s and HfO₂'s on silicon 0.9 to 2.3 eV too high. Nine of the alloy channels weren't compared, SiGe among them. The channel's gap, which the barrier for electrons subtracts, is unchecked, as are the density, the permittivity and the bonds.", "properties": {}}, "caveats": ["By our own rule, a cell is partly crystallised if its cations' strongest Bragg peak is over half a perfect crystal's. Glassy ones have 0.15 to 0.4 of it, and some lie between.", "The hybrid's gaps of these glasses can miss those of real films by about 2 eV either way. Silica's is 9.9 eV against a measured 8.9 (Afanas'ev and Stesmans, 2000)."], "quench_ps": 14.7, "partly_crystallised": false, "density_g_cm3": 2.799, "optical_permittivity_zz": 2.591, "gap_ev": {"r2scan": 3.994, "hse06": 5.041, "dielectric_dependent_pbe0": 7.112, "dielectric_dependent_pbe0_with_vibrations": 6.888}, "cations": {"Mg": {"anions_around": 4.579, "median_bond_angstrom": 2.009}, "Si": {"anions_around": 4.062, "median_bond_angstrom": 1.636}}, "largest_force_left_ev_angstrom": 0.038, "structure_from_learned_potential": {"lattice_angstrom": [[11.406, 0.0, 0.0], [0.0, 11.406, 0.0], [0.0, 0.0, 11.406]], "sites_fractional": [["O", 0.4261, 0.1882, 0.3733], ["Si", 0.1008, 0.4207, 0.5316], ["O", 0.494, 0.6944, 0.0151], ["Mg", 0.3193, 0.6234, 0.5452], ["Si", 0.2493, 0.0676, 0.6536], ["Mg", 0.8247, 0.8137, 0.4556], ["Mg", 0.3157, 0.3167, 0.63], ["O", 0.5205, 0.4559, 0.0639], ["O", 0.0758, 0.4519, 0.1037], ["O", 0.0502, 0.1246, 0.414], ["Mg", 0.3187, 0.6958, 0.9816], ["Mg", 0.697, 0.3188, 0.5199], ["Si", 0.5584, 0.9461, 0.3933], ["Mg", 0.7722, 0.9634, 0.2181], ["O", 0.7505, 0.7791, 0.8632], ["O", 0.2869, 0.8362, 0.882], ["Mg", 0.4987, 0.4853, 0.3359], ["O", 0.4746, 0.6086, 0.4653], ["Mg", 0.0438, 0.874, 0.8747], ["O", 0.1397, 0.2901, 0.2492], ["O", 0.2526, 0.7687, 0.2746], ["Mg", 0.6855, 0.1202, 0.6351], ["Mg", 0.8476, 0.2033, 0.0718], ["Si", 0.0035, 0.966, 0.0901], ["Mg", 0.8036, 0.7421, 0.0223], ["Mg", 0.3868, 0.3532, 0.1189], ["Mg", 0.5349, 0.8654, 0.0811], ["Si", 0.0619, 0.554, 0.0038], ["O", 0.937, 0.6166, 0.0454], ["O", 0.2414, 0.3074, 0.0374], ["O", 0.569, 0.2212, 0.9033], ["O", 0.0798, 0.9051, 0.1905], ["Mg", 0.9252, 0.558, 0.3401], ["O", 0.7094, 0.9679, 0.7103], ["O", 0.3095, 0.5843, 0.8515], ["O", 0.9034, 0.05, 0.1411], ["O", 0.3803, 0.3589, 0.8135], ["Mg", 0.6013, 0.6856, 0.8505], ["O", 0.3396, 0.9726, 0.711], ["O", 0.7213, 0.245, 0.1847], ["O", 0.2135, 0.6033, 0.419], ["O", 0.9502, 0.8486, 0.022], ["Mg", 0.5483, 0.5604, 0.6123], ["Mg", 0.2737, 0.9743, 0.9905], ["Mg", 0.2139, 0.4446, 0.3293], ["Mg", 0.8247, 0.4888, 0.0684], ["O", 0.5578, 0.6176, 0.229], ["Si", 0.3463, 0.8341, 0.7494], ["O", 0.622, 0.1686, 0.4845], ["O", 0.0434, 0.75, 0.7646], ["O", 0.687, 0.4809, 0.5506], ["O", 0.3101, 0.1163, 0.5346], ["O", 0.2545, 0.001, 0.3126], ["O", 0.3777, 0.4956, 0.6437], ["Si", 0.495, 0.1291, 0.9839], ["Mg", 0.8774, 0.0972, 0.4275], ["O", 0.7066, 0.8619, 0.0993], ["Mg", 0.6093, 0.843, 0.6361], ["Mg", 0.0187, 0.168, 0.6455], ["Si", 0.1497, 0.7144, 0.3615], ["O", 0.7845, 0.3522, 0.9832], ["O", 0.3627, 0.4288, 0.2625], ["O", 0.0379, 0.6719, 0.2833], ["O", 0.0073, 0.324, 0.5757], ["O", 0.8708, 0.557, 0.6817], ["O", 0.8849, 0.8462, 0.6147], ["Mg", 0.011, 0.2842, 0.3726], ["O", 0.2214, 0.3541, 0.4883], ["O", 0.1214, 0.5092, 0.6386], ["O", 0.83, 0.4507, 0.2397], ["O", 0.5007, 0.9994, 0.513], ["O", 0.1047, 0.8167, 0.4494], ["O", 0.8711, 0.9422, 0.3591], ["Mg", 0.2739, 0.2449, 0.883], ["O", 0.8079, 0.1125, 0.9321], ["O", 0.0955, 0.0096, 0.982], ["O", 0.3597, 0.111, 0.9431], ["Mg", 0.1542, 0.6191, 0.7682], ["Mg", 0.9816, 0.1285, 0.8994], ["O", 0.6407, 0.8388, 0.446], ["O", 0.6978, 0.6012, 0.0382], ["Mg", 0.093, 0.8351, 0.619], ["O", 0.6284, 0.3676, 0.3443], ["O", 0.122, 0.0079, 0.6377], ["O", 0.157, 0.6593, 0.0286], ["O", 0.0423, 0.4541, 0.4035], ["Si", 0.3216, 0.8926, 0.2575], ["Mg", 0.5657, 0.1901, 0.2745], ["Mg", 0.5447, 0.3036, 0.7594], ["O", 0.4947, 0.2065, 0.1094], ["Mg", 0.8716, 0.7195, 0.75], ["Mg", 0.9819, 0.4216, 0.7374], ["Mg", 0.7933, 0.2585, 0.8386], ["Mg", 0.2435, 0.1634, 0.3764], ["O", 0.4543, 0.8666, 0.3244], ["O", 0.5586, 0.0027, 0.9814], ["O", 0.8618, 0.0845, 0.5982], ["Si", 0.1176, 0.3126, 0.1079], ["Mg", 0.0721, 0.9641, 0.3531], ["O", 0.939, 0.9827, 0.7926], ["O", 0.2211, 0.1894, 0.7275], ["Mg", 0.6263, 0.3194, 0.0373], ["O", 0.5379, 0.5292, 0.7915], ["O", 0.7013, 0.2757, 0.6955], ["Si", 0.4699, 0.1495, 0.5042], ["Si", 0.7555, 0.339, 0.2872], ["O", 0.2663, 0.7521, 0.6601], ["Mg", 0.5416, 0.7173, 0.3614], ["Si", 0.8532, 0.9675, 0.6827], ["O", 0.6835, 0.6842, 0.6392], ["O", 0.4838, 0.7909, 0.7465], ["Si", 0.7754, 0.5861, 0.5805], ["Mg", 0.0468, 0.7435, 0.132], ["O", 0.8319, 0.6408, 0.4595], ["O", 0.0178, 0.2346, 0.047], ["Mg", 0.724, 0.961, 0.9258], ["Si", 0.5659, 0.5891, 0.0898], ["Si", 0.3976, 0.4976, 0.7865], ["O", 0.621, 0.0216, 0.2926], ["O", 0.4673, 0.2372, 0.62], ["O", 0.8341, 0.2693, 0.3873], ["O", 0.059, 0.5086, 0.8716], ["O", 0.361, 0.8973, 0.1197], ["O", 0.9618, 0.2547, 0.7889]]}, "structure_after_r2scan": {"lattice_angstrom": [[11.091, 0.148, -0.041], [0.148, 11.489, -0.171], [-0.041, -0.171, 11.612]], "sites_fractional": [["O", 0.4222, 0.1842, 0.379], ["Si", 0.0925, 0.4022, 0.5342], ["O", 0.4891, 0.6959, 0.0155], ["Mg", 0.33, 0.6366, 0.5402], ["Si", 0.2528, 0.0671, 0.6542], ["Mg", 0.8456, 0.8155, 0.4512], ["Mg", 0.3095, 0.3288, 0.6325], ["O", 0.5098, 0.4584, 0.059], ["O", 0.0471, 0.4471, 0.0868], ["O", 0.0543, 0.1294, 0.4018], ["Mg", 0.3141, 0.6962, 0.9746], ["Mg", 0.7036, 0.3209, 0.5226], ["Si", 0.5666, 0.9461, 0.3944], ["Mg", 0.774, 0.9592, 0.2266], ["O", 0.7427, 0.7875, 0.8698], ["O", 0.2812, 0.8389, 0.8798], ["Mg", 0.4978, 0.4943, 0.3354], ["O", 0.4885, 0.6216, 0.4642], ["Mg", 0.0507, 0.8693, 0.8754], ["O", 0.1355, 0.3051, 0.2372], ["O", 0.2567, 0.7643, 0.2821], ["Mg", 0.685, 0.1231, 0.6348], ["Mg", 0.8415, 0.1977, 0.0713], ["Si", 0.0, 0.9609, 0.0884], ["Mg", 0.7956, 0.7431, 0.0264], ["Mg", 0.3793, 0.3594, 0.122], ["Mg", 0.5379, 0.8645, 0.0906], ["Si", 0.0555, 0.5548, 0.9984], ["O", 0.9311, 0.623, 0.0425], ["O", 0.2365, 0.3192, 0.0288], ["O", 0.5588, 0.2181, 0.9057], ["O", 0.0767, 0.8994, 0.1884], ["Mg", 0.926, 0.5543, 0.3384], ["O", 0.7125, 0.9726, 0.712], ["O", 0.3063, 0.5949, 0.8375], ["O", 0.8946, 0.0452, 0.139], ["O", 0.3755, 0.3699, 0.8038], ["Mg", 0.5961, 0.6895, 0.8571], ["O", 0.3435, 0.9769, 0.7201], ["O", 0.7158, 0.2473, 0.1846], ["O", 0.2117, 0.6024, 0.4258], ["O", 0.9477, 0.8464, 0.0168], ["Mg", 0.558, 0.5661, 0.6112], ["Mg", 0.2738, 0.974, 0.9966], ["Mg", 0.2125, 0.4405, 0.3391], ["Mg", 0.8296, 0.4852, 0.0701], ["O", 0.5582, 0.613, 0.2247], ["Si", 0.3457, 0.8382, 0.7503], ["O", 0.6249, 0.1741, 0.4877], ["O", 0.0439, 0.7496, 0.7607], ["O", 0.7003, 0.4833, 0.549], ["O", 0.3156, 0.1035, 0.5366], ["O", 0.252, 0.9952, 0.3179], ["O", 0.385, 0.5034, 0.6347], ["Si", 0.4919, 0.1281, 0.9894], ["Mg", 0.8807, 0.1038, 0.4314], ["O", 0.702, 0.8345, 0.1397], ["Mg", 0.6121, 0.8448, 0.633], ["Mg", 0.0223, 0.169, 0.6556], ["Si", 0.1495, 0.711, 0.3621], ["O", 0.7805, 0.3489, 0.9874], ["O", 0.3608, 0.4317, 0.2666], ["O", 0.0402, 0.6639, 0.2792], ["O", 0.9925, 0.3171, 0.5809], ["O", 0.8856, 0.5616, 0.6774], ["O", 0.8905, 0.8492, 0.6128], ["Mg", 0.0092, 0.2821, 0.3506], ["O", 0.2149, 0.3333, 0.4845], ["O", 0.1332, 0.4798, 0.645], ["O", 0.8268, 0.4485, 0.2407], ["O", 0.5145, 0.0004, 0.5167], ["O", 0.0939, 0.8136, 0.4468], ["O", 0.8801, 0.9484, 0.3629], ["Mg", 0.2776, 0.2498, 0.8785], ["O", 0.8066, 0.1129, 0.927], ["O", 0.0946, 0.0045, 0.9868], ["O", 0.3536, 0.1101, 0.9473], ["Mg", 0.1446, 0.6102, 0.76], ["Mg", 0.9848, 0.1249, 0.9015], ["O", 0.6554, 0.8406, 0.4429], ["O", 0.6949, 0.5957, 0.0304], ["Mg", 0.0931, 0.8363, 0.6172], ["O", 0.6222, 0.3692, 0.3477], ["O", 0.1231, 0.0094, 0.6325], ["O", 0.1587, 0.6493, 0.0319], ["O", 0.0361, 0.4468, 0.4117], ["Si", 0.3232, 0.8873, 0.2616], ["Mg", 0.5602, 0.1926, 0.2775], ["Mg", 0.5408, 0.2992, 0.7625], ["O", 0.4893, 0.2087, 0.1117], ["Mg", 0.866, 0.7242, 0.7507], ["Mg", 0.9805, 0.4159, 0.739], ["Mg", 0.7947, 0.2599, 0.8426], ["Mg", 0.2404, 0.155, 0.3894], ["O", 0.4608, 0.8663, 0.3264], ["O", 0.5635, 0.0021, 0.9919], ["O", 0.8656, 0.0856, 0.6], ["Si", 0.1104, 0.316, 0.0991], ["Mg", 0.07, 0.963, 0.3495], ["O", 0.9471, 0.9826, 0.791], ["O", 0.2206, 0.1916, 0.7245], ["Mg", 0.6198, 0.3206, 0.0389], ["O", 0.5421, 0.5367, 0.7886], ["O", 0.7018, 0.2774, 0.7002], ["Si", 0.4702, 0.1488, 0.5069], ["Si", 0.7506, 0.3404, 0.2872], ["O", 0.2686, 0.7636, 0.6527], ["Mg", 0.5629, 0.7181, 0.3546], ["Si", 0.8604, 0.971, 0.6806], ["O", 0.6951, 0.6887, 0.6402], ["O", 0.4871, 0.7932, 0.7476], ["Si", 0.7879, 0.5896, 0.5773], ["Mg", 0.0436, 0.7394, 0.1326], ["O", 0.84, 0.6433, 0.4589], ["O", 0.0163, 0.2245, 0.0486], ["Mg", 0.7201, 0.9691, 0.8988], ["Si", 0.5621, 0.5884, 0.0862], ["Si", 0.3998, 0.5062, 0.7765], ["O", 0.6221, 0.0259, 0.2983], ["O", 0.4625, 0.2361, 0.6229], ["O", 0.8331, 0.27, 0.3831], ["O", 0.0537, 0.5119, 0.8669], ["O", 0.3588, 0.8948, 0.1254], ["O", 0.9674, 0.2539, 0.7972]]}, "run_times": ["r²SCAN and HSE06 on the channel's crystal in our DFT code (8 atoms): 26 s on 16 vCPUs (Intel Xeon).", "melt, quench and vibrations of the glass with PET-MAD, 6 runs (124 atoms): 2,793 to 3,827 s each on 4 vCPUs (AMD EPYC).", "r²SCAN relaxation of the glass in our DFT code, 6 runs (124 atoms): 147 to 289 s each on 16 vCPUs (AMD EPYC, Intel Xeon).", "levels of the glass in our DFT code, once with HSE06 and twice with dielectric-dependent PBE0, 6 runs (124 atoms): 283 to 440 s each on 16 vCPUs (AMD EPYC, Intel Xeon).", "melt and quench of the insulator on the channel with PET-MAD, 10 runs (242 atoms): 721 to 1,336 s each on 16 vCPUs (AMD EPYC, Intel Xeon).", "r²SCAN relaxation of the stack in our DFT code, 10 runs (242 atoms): 90 to 285 s each on 16 vCPUs (AMD EPYC, Intel Xeon)."]}